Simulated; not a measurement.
{"formula": "Ti2MnGa", "space_group": "P4/mmm", "property": "surface energy and work function", "of": {"face": "(0 0 1)", "terminations": ["Ti, with Mn at 1.39 Å beneath it as cut", "Ga, with Ti at 1.64 Å beneath it as cut"]}, "method": {"name": "r²SCAN on a slab", "program": "dft", "known_error": "In our r²SCAN tests, work functions were 0.2 eV too low on average and up to 0.7 (37 faces of 16 crystals), and five elements' mean surface energies within 21% of measurement; compounds' are untested."}, "notes": ["The slab has no spin, so any moment that Mn would take up at the face is left out.", "The surface stress is rough: in our test on one face of a metal, it went from 0.8 to 1.9 N/m with the mesh and the thickness.", "The cut breaks 42.6 Ti–Ga (2.71 Å), 10.7 Mn–Ga (3.03 Å) and 10.7 Ti–Ti (3.27 Å) bonds per nm², for the two new faces together.", "The slab's two sides differ, so its energy and stress are their means, and any pair of numbers is in the order of the terminations.", "The slab is bare and stoichiometric. A learned potential (PET-OMat) chose its cut and starting positions, from which r²SCAN relaxed it, with its middle held. A reconstruction may have been missed, and no other thickness was tried."], "values": {"mean_surface_energy_J_per_m2": 1.9, "work_function_eV": [3.6, 4.01], "mean_tensile_surface_stress_averaged_over_directions_N_per_m": 2.8, "outer_atoms_move_out_from_slab_middle_A": [{"Ti": -0.04}, {"Ga": -0.08}]}, "structure": {"cell": {"a": 3.064, "c": 6.057}, "sites": [["Ti", "2g", 0, 0, 0.2301], ["Mn", "1c", 0.5, 0.5, 0], ["Ga", "1d", 0.5, 0.5, 0.5]], "relaxed_in": "r²SCAN", "starting_structure": "a calculated one from the Open Quantum Materials Database", "slab": {"atoms": 12, "thickness_A": 18.2, "surface_cell": {"a": 3.06, "b": 3.06, "gamma": 90.0}}}, "ground_state": {"method": "r²SCAN", "program": "dft", "energy_above_hull_meV_per_atom": 18, "magnetic_order": "none"}, "notes_on_the_results": {"notes": ["The remaining notes are on the crystal's structure and ground state.", "The crystal lies 18 meV per atom above another structure of this formula, one from the Materials Project in space group F-43m."]}, "run_times": {"this_property": ["The learned potential PET-OMat, first guess at the structure, which DFT may not use (4 atoms): 9 s on 4 vCPUs (Intel Xeon).", "The learned potential PET-OMat, screening and relaxations of candidate slabs, 3 runs (at most 112 atoms): from 30 s (1 face) to 2.3 min (14 faces) on 16 vCPUs (AMD EPYC), summing to 3.4 min.", "r²SCAN relaxation in a fixed cell, 5 runs (cell with vacuum): from 13 s (12 atoms, 144 k-points, 4 steps) to 79 s (48 atoms, 36 k-points, 6 steps) on 16 vCPUs (AMD EPYC), summing to 3.9 min.", "r²SCAN single point, 6 runs: from 11 s (4 atoms, 3,564 k-points) to 46 s (8 atoms, 1,728 k-points) on 4 vCPUs (AMD EPYC), summing to 3.0 min.", "r²SCAN single point, 4 runs (cell with vacuum): from 36 s (20 atoms, 162 k-points) to 87 s (48 atoms, 72 k-points) on 16 vCPUs (AMD EPYC), summing to 3.5 min.", "Together these used 3.1 vCPU-hours.", "These runs were for 5 cuts of its faces together."]}}